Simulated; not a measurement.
{"formula": "C26H26Cu2N8O8", "space_group": "P-1", "property": "relaxed structure and formation energy", "method": {"name": "r²SCAN+rVV10", "program": "dft", "known_error": "On molecular and organic crystals with hydrogen in our tests, none with a Hubbard U, it put 14 formation energies 0.1 eV per atom below their measured enthalpies, and made volumes 5% too small, on average. Its competing phases and elements may have used any of our builds. Put on one zero, their energies agreed within 0.13 meV per atom in nine of ten, but about one magnetic run in fifty ended in another state."}, "notes": ["The hull is built from a list of measured and predicted phases of these elements, in the same method. Most of those were relaxed by a learned potential and then loosely by DFT, which in a few left the potential's cell as it was.", "In our tests the cohesive energies of 22 transition metals missed by 0.4 eV per atom on average, and a compound carries its elements' errors in proportion.", "The formation energy leaves out zero-point energy, which matters with so much hydrogen.", "An organic compound can lie far above the hull and still keep, since its bonds change only over high barriers.", "The groups are judged by their atoms' distances, and leave out bonds to metals.", "A label such as Cu1 counts that element's sites, in the structure's order.", "The formation energy is relative to fcc Cu, graphite, O₂ molecules, N₂ molecules and H₂ molecules.", "Our list of phases has no other structure of this formula, so none was compared.", "r²SCAN binds monovalent Cu in oxides too weakly against divalent Cu and the metal, by about 0.1 eV for each Cu atom in our test against measurement. So it makes Cu₂O unstable against CuO and Cu, though the real one is stable.", "Without a U, the gap in r²SCAN+rVV10 of a compound with moments on an open d shell can be several times too narrow.", "r²SCAN+rVV10 can choose the wrong magnetic order, or give one to a crystal that really has none."], "caution": "Some of these results are doubtful; see the notes after them.", "structure": {"cell": {"a": 8.608, "b": 8.541, "c": 10.17, "alpha": 70.05, "beta": 84.61, "gamma": 79.06}, "sites": [["Cu", "1a", 0, 0, 0], ["Cu", "1f", 0.5, 0, 0.5], ["C", "2i", 0.0123, 0.2557, 0.2209], ["C", "2i", 0.0316, 0.3836, 0.6345], ["C", "2i", 0.0513, 0.2603, 0.7808], ["C", "2i", 0.1003, 0.4891, 0.3883], ["C", "2i", 0.1332, 0.3728, 0.521], ["C", "2i", 0.2009, 0.878, 0.6218], ["C", "2i", 0.2677, 0.6101, 0.745], ["C", "2i", 0.2785, 0.2407, 0.5412], ["C", "2i", 0.301, 0.8364, 0.1541], ["C", "2i", 0.3309, 0.8887, 0.9297], ["C", "2i", 0.3843, 0.2339, 0.0893], ["C", "2i", 0.3974, 0.6693, 0.6709], ["C", "2i", 0.4558, 0.7787, 0.1281], ["O", "2i", 0.0414, 0.1073, 0.7962], ["O", "2i", 0.0621, 0.3129, 0.8787], ["O", "2i", 0.3172, 0.1817, 0.4397], ["O", "2i", 0.3524, 0.1928, 0.6505], ["N", "2i", 0.145, 0.7439, 0.7127], ["N", "2i", 0.2241, 0.905, 0.0292], ["N", "2i", 0.3547, 0.8378, 0.5945], ["N", "2i", 0.4722, 0.8121, 0.9859], ["H", "2i", 0.0275, 0.3866, 0.1696], ["H", "2i", 0.0217, 0.1937, 0.1423], ["H", "2i", 0.1019, 0.1916, 0.2992], ["H", "2i", 0.1292, 1.0008, 0.5826], ["H", "2i", 0.1806, 0.4812, 0.3012], ["H", "2i", 0.2411, 0.8364, 0.2519], ["H", "2i", 0.247, 0.4876, 0.8133], ["H", "2i", 0.2827, 0.2208, 0.04], ["H", "2i", 0.3116, 0.9366, 0.8189], ["H", "2i", 0.3736, 0.3646, 0.0866], ["H", "2i", 0.3893, 0.1509, 0.1977], ["H", "2i", 0.4454, 0.2721, 0.8035], ["H", "2i", 0.5164, 0.6035, 0.667]], "relaxed_in": "r²SCAN+rVV10", "before_relaxation": {"source": "a measured one from the Crystallography Open Database", "space_group": "P-1", "cell": {"a": 8.847, "b": 8.985, "c": 10.33, "alpha": 67.82, "beta": 82.84, "gamma": 75.6}, "sites": [["Cu", "1a", 0, 0, 0], ["Cu", "1f", 0.5, 0, 0.5], ["C", "2i", 0.0084, 0.2396, 0.2355], ["C", "2i", 0.0321, 0.3837, 0.6345], ["C", "2i", 0.0532, 0.2603, 0.7823], ["C", "2i", 0.0993, 0.4891, 0.389], ["C", "2i", 0.1331, 0.3726, 0.5218], ["C", "2i", 0.2077, 0.8889, 0.6252], ["C", "2i", 0.2623, 0.6243, 0.7067], ["C", "2i", 0.2798, 0.2404, 0.542], ["C", "2i", 0.2994, 0.8255, 0.1569], ["C", "2i", 0.3328, 0.8904, 0.9361], ["C", "2i", 0.3818, 0.2225, 0.0845], ["C", "2i", 0.3882, 0.6797, 0.639], ["C", "2i", 0.4521, 0.7727, 0.1331], ["O", "2i", 0.0436, 0.1141, 0.7992], ["O", "2i", 0.0645, 0.3077, 0.8773], ["O", "2i", 0.3206, 0.1865, 0.4416], ["O", "2i", 0.352, 0.1888, 0.6503], ["N", "2i", 0.148, 0.7583, 0.6978], ["N", "2i", 0.2235, 0.9003, 0.033], ["N", "2i", 0.3541, 0.8484, 0.5867], ["N", "2i", 0.472, 0.8138, 0.9911], ["H", "2i", 0.0005, 0.3154, 0.1404], ["H", "2i", 0.0556, 0.1306, 0.2369], ["H", "2i", 0.0714, 0.2715, 0.2854], ["H", "2i", 0.1518, 0.9971, 0.6041], ["H", "2i", 0.1665, 0.4815, 0.3139], ["H", "2i", 0.2519, 0.8132, 0.2447], ["H", "2i", 0.2553, 0.5148, 0.7511], ["H", "2i", 0.2987, 0.2041, 0.045], ["H", "2i", 0.3151, 0.9319, 0.8408], ["H", "2i", 0.3598, 0.3355, 0.0773], ["H", "2i", 0.3905, 0.152, 0.1812], ["H", "2i", 0.4713, 0.2808, 0.8006], ["H", "2i", 0.4846, 0.6133, 0.629]]}}, "values": {"formation_energy_eV_per_atom": -0.251, "energy_above_hull_meV_per_atom": 218, "cohesive_energy_eV_per_atom": 4.97, "band_gap_eV": 1.74, "gap_is_direct": false, "least_direct_gap_eV": 2.16, "density_g_per_cm3": 1.7, "volume_Å3_per_atom": 9.85, "magnetic_order": "ferromagnetic", "kind_of_order_is_decided_in_this_method": false, "net_moment_μB_per_formula_unit": 1.0, "covalent_groups_of_non_metals_per_formula_unit": {"C4H6N2": 4, "C10H2O8": 1}, "dimensions_of_bonding": 2, "is_polar": false, "nearest_neighbours_Å": {"C–H": 1.08, "C–O": 1.24, "C–N": 1.33, "C–C": 1.36, "Cu–N": 1.95}, "neighbours": {"Cu1 and Cu2": "2 N at 1.95 to 1.98 Å and 4 O (2 at 1.97 to 1.99 and 2 at 2.67 to 2.69 Å)", "C1 and C11": "3 H at 1.09 Å and 1 N at 1.45 Å", "C2 and C5": "3 C at 1.39 to 1.50 Å", "C3 and C8": "2 O at 1.24 to 1.29 Å (124° apart) and 1 C at 1.49 to 1.50 Å", "C4": "1 H at 1.08 Å and 2 C at 1.39 Å (C–C–C 122°)", "C6 and C10": "1 H at 1.08 Å and 2 N at 1.33 to 1.34 Å (N–C–N 110 to 111°)", "C7, C9, C12 and C13": "1 H at 1.08 Å, 1 C at 1.36 to 1.37 Å and 1 N at 1.37 to 1.38 Å (C–C–N 106 to 109°)", "O1 and O3": "1 C at 1.28 to 1.29 Å and 1 Cu at 1.97 to 1.99 Å (C–O–Cu 105 to 107°)", "O2 and O4": "1 C at 1.24 Å and 1 Cu at 2.67 to 2.69 Å (C–O–Cu 75°)", "N1 and N4": "3 C at 1.34 to 1.45 Å", "N2 and N3": "2 C at 1.33 to 1.38 Å (106 to 107° apart) and 1 Cu at 1.95 to 1.98 Å", "H1, H2, H3, H4, H5, H6, H7, H8, H9, H10, H11, H12 and H13": "1 C at 1.08 to 1.09 Å"}, "shortest_distances_of_other_pairs_Å": {"Cu–C": 2.63}, "lowest_mixture_of_other_formulas": [{"formula": "NH4CH2O2N", "space_group": "Ibam", "share_of_atoms": 0.55, "formation_energy_eV_per_atom": -0.731, "structure_is_from": "the Materials Project"}, {"formula": "C", "share_of_atoms": 0.321}, {"formula": "NH3·H2O", "space_group": "Pbca", "share_of_atoms": 0.1, "formation_energy_eV_per_atom": -0.675}, {"formula": "Cu", "share_of_atoms": 0.029}], "energy_above_that_mixture_meV_per_atom": 218}, "measured": ["The calculation began from the structure of COD 7012118 (Cheng et al., Journal of the Chemical Society, Dalton Transactions, 2002, doi:10.1039/b207559h)."], "notes_on_the_results": {"notes": ["DFT reaches this structure both by itself and after a learned potential has taken the relaxation's first steps. No distortion of lower symmetry was looked for, except any that an order of spins or orbitals brings, so the crystal may be unstable against one.", "The formula unit of a net moment is C13H13CuN4O4.", "Another state ties with parallel spins, which are shown by convention.", "The lowest orders that were compared lie within 1 meV per magnetic atom of each other, so in this method the crystal would order only below about 10 K, if at all, unless other pairs of spins couple more strongly.", "Its volume ends 6% smaller than in the measured structure from which it began. The calculation leaves out thermal and zero-point expansion.", "The strongest bonds, judged by their lengths, form layers, and the shortest contact between those is O–H at 2.16 Å. Between atoms other than H it is C–O at 3.01 Å.", "The magnetic order is undecided, since the lowest states are too close to rank with confidence.", "The gap depends on the order: in r²SCAN+rVV10 and on the same k-points, another state, with opposed spins and no net moment, has a gap that is 0.06 eV wider.", "The band gap runs from the top of the valence bands at the zone-boundary point k = (0.5, 0, 0) in the majority spin to the bottom of the conduction bands at the zone-boundary point k = (0.5, 0, 0.5) in the other. The least direct gap within one spin lies at Γ. Here k is in the reciprocal axes of the conventional cell."]}, "run_times": {"relaxation_and_ground_state": ["The learned potential PET-MAD, first guess at the structure, which DFT may not use (70 atoms): 46 s on 4 vCPUs (AMD EPYC).", "r²SCAN+rVV10 single point, 17 runs: from 11 s (70 atoms, 12 k-points, light settings) to 41 s (140 atoms, 6 k-points, spin-polarised, light settings) on 16 vCPUs, summing to 5.1 min.", "r²SCAN+rVV10 relaxation, 7 runs (spin-polarised): from 25 s (70 atoms, 18 k-points, 2 steps) to 2.7 min (70 atoms, 18 k-points, 20 steps) on 16 vCPUs (AMD EPYC), summing to 10 min.", "r²SCAN+rVV10 single point with band energies, 2 runs (70 atoms, 72 k-points, spin-polarised): 91 s (bands at 60 k-points) and 2.3 min (bands at 96 k-points) on 16 vCPUs (AMD EPYC).", "Together these used 5.2 vCPU-hours."]}}